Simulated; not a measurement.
{"formula": "BaCo(CO3)F2", "space_group": "P6_3", "property": "dielectric response", "method": {"name": "r²SCAN+U (U = 2.3 eV on Co) finite displacements for the vibrations and the Born charges, by forces and Berry phases, and HSE06 perturbation theory for the electronic permittivity, at 0 K, in its magnetic order and averaged over that order's domains", "program": "dft", "known_error": "In our tests of this method on magnetic insulators in which HSE06 gave a value, most of them with a U, the electronic permittivity was typically 5% from the measured one (12 crystals, whose mean errors reached 10%), and the static one typically 7% (15, many measured at room temperature, whose mean errors reached 21%)."}, "notes": ["Perturbation theory here doesn't take r²SCAN with spin, so the electronic permittivity is HSE06's, on the same structure.", "The indices and the reflectance, at normal incidence, hold well below the gap and above the vibrations, and the polarisability is by Clausius and Mossotti's relation. A single permittivity is a mean over directions, and the single index and the reflectance follow from the mean electronic permittivity. The principal indices are listed lowest first, and the birefringence is their spread.", "Tensors have x along a and y in the plane of a and b, and a Born tensor is that of the atom at its site's listed position, with a row for each direction of the field. An element's sites are numbered in the structure's order.", "The listed frequencies are harmonic, at Γ and transverse, with each degenerate set given once. Stability away from Γ wasn't calculated.", "The static permittivity is for a cell that keeps its shape, so it leaves out any part from a piezoelectric strain.", "The remaining notes are on the crystal's structure and ground state.", "In our tests on oxides, the gap in r²SCAN with a U missed measured ones by 0.5 eV on average, and was about as often too wide as too narrow.", "r²SCAN+U can choose the wrong magnetic order, or give one to a crystal that really has none.", "With a U, an order of the d orbitals can distort a crystal far more than it really does."], "values": {"static_permittivity": 9.87, "electronic_permittivity": 2.78, "ionic_permittivity": 7.09, "refractive_index": 1.67, "principal_refractive_indices": [1.59, 1.706, 1.706], "birefringence": 0.116, "reflectance_below_the_gap": 0.063, "electronic_polarisability_Å3_per_formula_unit": 8.97, "static_permittivity_tensor": [[11.2, 0, 0], [0, 11.2, 0], [0, 0, 7.17]], "electronic_permittivity_tensor": [[2.91, 0, 0], [0, 2.91, 0], [0, 0, 2.53]], "born_charges_e": [{"site": "Ba", "mean": 2.76, "tensor": [[2.79, 0.04, 0], [-0.04, 2.79, 0], [0, 0, 2.69]]}, {"site": "Co", "mean": 2.19, "tensor": [[2.21, -0.12, 0], [0.12, 2.21, 0], [0, 0, 2.14]]}, {"site": "C", "mean": 2.31, "tensor": [[3.21, 0.32, 0], [-0.32, 3.21, 0], [0, 0, 0.5]]}, {"site": "O", "mean": -1.6, "tensor": [[-1.6, -0.56, 0.01], [-0.38, -2.34, 0.02], [0.02, 0.01, -0.85]]}, {"site": "F1", "mean": -1.23, "tensor": [[-1.13, 0.02, 0], [-0.02, -1.13, 0], [0, 0, -1.44]]}, {"site": "F2", "mean": -1.23, "tensor": [[-1.18, 0.02, 0], [-0.02, -1.18, 0], [0, 0, -1.35]]}], "infrared_active_frequencies_cm-1": [101, 126, 167, 178, 221, 254, 272, 287, 367, 417, 740, 829, 1101, 1459], "permittivity_that_each_adds": [3.02, 1.11, 1.34, 0.04, 0.16, 0.23, 0.0, 0.66, 0.1, 0.16, 0.02, 0.02, 0.0, 0.23], "other_optical_frequencies_cm-1": [68, 92, 111, 125, 126, 221, 235, 236, 282, 285, 391, 450, 740, 838, 1101, 1462], "highest_polar_longitudinal_frequency_cm-1": 1545}, "structure": {"cell": {"a": 4.866, "c": 9.827}, "sites": [["Ba", "2a", 0, 0, 0], ["Co", "2b", "1/3", "2/3", 0.248], ["C", "2b", "1/3", "2/3", 0.7585], ["O", "6c", 0.1082, 0.3768, 0.7583], ["F", "2b", "1/3", "2/3", 0.0482], ["F", "2b", "1/3", "2/3", 0.4575]], "relaxed_in": "r²SCAN+U (U = 2.3 eV on Co)", "starting_structure": "a calculated one from the Open Quantum Materials Database"}, "ground_state": {"method": "r²SCAN+U", "program": "dft", "energy_above_hull_meV_per_atom": 11, "magnetic_order": "antiferromagnetic"}, "notes_on_the_results": {"notes": ["Of the 7.09 that the ions add to the mean permittivity, 3.02 comes from the vibration at 101 cm⁻¹ (kinetic energy 53% Ba, 20% Co and 15% O), 1.34 from that at 167 cm⁻¹ (70% F, 16% O and 12% Co) and 1.11 from that at 126 cm⁻¹ (53% Ba, 16% O, 15% Co and 11% F). The polar vibrations' mean frequency, weighted by what each adds and taken over inverse squares, is 128 cm⁻¹.", "The lowest optical vibration's kinetic energy is 92% Ba, and the highest one's 74% C and 26% O.", "For comparison, the crystal was relaxed again and calculated wholly in PBEsol, with a U of 3.32 eV on Co. Its volume there is 1.7% smaller. Its gap on the k-mesh is then 3.21 eV. That gives a mean electronic permittivity of 3.16 and a static one of 11.9, with the lowest vibration at 63 cm⁻¹. That relaxation, and any run in PBEsol with phonons or Berry phases, count in this record's times, but not in its values.", "The remaining notes are on the crystal's structure and ground state.", "The crystal's relaxation began in space group P6_3/m with 16 atoms in the primitive cell, and didn't keep that symmetry."]}, "run_times": {"this_property": ["r²SCAN+U finite-difference Γ-point phonons with their ground state (32 atoms, 24 k-points, spin-polarised): 35 min on 16 vCPUs (Intel Xeon).", "r²SCAN+U single point with Berry-phase polarisation, 49 runs (32 atoms, 45 k-points, spin-polarised): 26 to 85 s each on 16 vCPUs, summing to 43 min.", "HSE06 single point (32 atoms, 12 k-points, spin-polarised): 5.8 min on 16 vCPUs (AMD EPYC).", "HSE06 DFPT permittivity and Born charges with their ground state (32 atoms, 12 k-points, further k-points of its own for the field's response, spin-polarised): 6.4 min on 32 vCPUs (Intel Xeon).", "PBEsol+U single point, 2 runs (32 atoms, 24 k-points, spin-polarised): 32 to 49 s each on 4 vCPUs (Intel Xeon).", "PBEsol+U search for the lowest filling of the orbitals (32 atoms, 12 k-points, spin-polarised, light settings): 3.6 min on 4 vCPUs (Intel Xeon).", "PBEsol+U relaxation, 2 runs (32 atoms, spin-polarised): 47 s (24 k-points, 9 steps) and 78 s (108 k-points, 2 steps) on 16 vCPUs.", "PBEsol+U single point with band energies, 3 runs (32 atoms, 108 k-points, spin-polarised): from 33 s (bands at 9 k-points) to 2.1 min (bands at 76 k-points) on 16 vCPUs, summing to 3.2 min.", "PBEsol+U DFPT Γ-point phonons, permittivity and Born charges with their ground state (32 atoms, 24 k-points, spin-polarised): 58 min on 16 vCPUs (Intel Xeon).", "Together these used 43 vCPU-hours."]}}